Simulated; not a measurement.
{"formula": "BaSc4S6", "space_group": "Cmcm", "property": "optical response and colour of a metal", "method": {"name": "r²SCAN", "program": "dft", "known_error": "In our tests on 21 metals, its reflectance near 633 nm missed the measured one by 4 percentage points in the median, but by 19 to 28 in copper, TiN and AuAl₂, and in an earlier test by 38 in VN."}, "notes": ["The spectrum is that of independent particles, without local fields or spin–orbit coupling. The free electrons' damping isn't calculated, but taken as 0.1 eV. The transitions between bands are smeared by 0.1 eV, and their lifetimes, which would smooth peaks and dips, are left out.", "A reflectance is a flat surface's at normal incidence, and the colour is that of its mirror reflection in daylight. They and ε are means over polarisations. The film is free-standing and has that mean ε, and the sunlight is AM1.5G. The sphere is far smaller than the wavelength, and a value for a range is a mean over photon energy.", "The lowest plasmon is taken as the first energy at which ε₁ rises through zero with an ε₂ under 2, or under 5 if that zero is sharp. The strongest peak of energy loss can lie far higher."], "values": {"unscreened_plasma_energy_of_free_electrons_eV": 2.52, "least_unscreened_plasma_energy_over_polarisations_eV": 1.14, "polarisation_of_plasmon_and_onset": "along a", "lowest_plasmon_eV": 1.45, "interband_onset_eV": null, "width_of_clear_window_above_plasmon_eV": 0.0, "reflectance_percent": {"450 nm": 24, "550 nm": 14, "633 nm": 13, "650 nm": 12}, "permittivity_at_633_nm": {"ε1": 3.7, "ε2": 1.7}, "interband_ε2": {"0.5 eV": 10, "0.75 eV": 11, "1 eV": 11, "1.25 eV": 3.2, "1.5 eV": 1.9, "2 eV": 1.6, "3 eV": 4.2, "5 eV": 6.3}, "colour_CIELAB": {"L*": 46, "a*": 2, "b*": -17, "C*": 17}, "sunlight_absorbed_by_an_opaque_piece_percent": 69, "daylight_through_a_10_nm_film_percent": 84, "width_of_hyperbolic_range_eV": 0.35, "absorption_of_a_small_sphere_in_water_um2_per_um3": {"400 to 700 nm": 5.9, "700 to 1350 nm": 19}, "mean_interband_ε2_from_800_to_2500_nm": 7.4}, "structure": {"cell": {"a": 3.804, "b": 12.357, "c": 19.557}, "sites": [["Ba", "4c", 0, 0.1593, 0.25], ["Sc", "8f", 0, 0.0952, 0.6256], ["Sc", "8f", 0, 0.3633, 0.5389], ["S", "4a", 0, 0, 0], ["S", "4c", 0, 0.8526, 0.25], ["S", "8f", 0, 0.2701, 0.0827], ["S", "8f", 0, 0.4624, 0.6512]], "relaxed_in": "r²SCAN", "starting_structure": "a calculated one from the Alexandria database"}, "ground_state": {"method": "r²SCAN", "program": "dft", "energy_above_hull_meV_per_atom": 53, "magnetic_order": "none"}, "notes_on_the_results": {"notes": ["The free electrons' plasma energy is 2.52 eV (3.3 along a, 2.6 along b and 1.1 along c). The plasmon is given for light polarised along a, where the crystal conducts best. With the transitions between bands, the lowest plasmon lies at 1.45 eV, where that polarisation's ε₁ rises through zero and ε₂, with the free electrons' part, is 1.7. By axis, the lowest plasmons are: 1.45 eV along a, 1.43 eV along b and none under 8 eV (a zero at 0.34 eV is too damped) along c.", "Up to 8 eV, the mean ε₂ of the transitions between bands has a local peak of 13 at 0.8 eV. For light polarised along a, the ε₂ of the transitions between bands is already over 1 at 0.3 eV, the lowest energy that is looked at, so no onset is given. But it falls under 1 higher up. Counting only energies below 5 eV, it stays there longest from 2.33 eV, and that stretch ends at 2.58 eV. It is over 1 at the plasmon, so no clear window, in which it would stay under 1, opens there.", "At 633 nm, depending on the polarisation, it reflects 12% along a, 11% along b and 14% along c, a contrast of 3 points.", "Between 0.5 and 5 eV, a small sphere of it in water absorbs with its most prominent peak at 1.25 eV, where its cross-section for each volume is 48 μm² per μm³ and ε is −3.3 + 1.8i for the polarisation that absorbs most. The sphere's plasmon needs ε₁ near −3.5 and a small ε₂.", "From 0.42 eV to 0.77 eV the crystal is hyperbolic: ε₁ is negative for one polarisation and positive for another, and in both larger in size than ε₂. The loss matters least at 0.56 eV, where ε is −38 + 10i along a, −22 + 22i along b and 15 + 7.0i along c. Its lower end is set by the positive ε₁, and just beyond it ε is 6.7 + 7.0i along c. Its upper end is set by the positive ε₁, and just beyond it ε is 19 + 20i along c."]}, "run_times": {"this_property": ["r²SCAN single point with independent-particle optics (22 atoms, 160 k-points, 273 bands, k·p interpolation between the k-points): 2.1 min on 16 vCPUs (AMD EPYC)."]}}